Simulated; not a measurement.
{"formula": "Sc4Pd2Cu", "space_group": "R-3m", "property": "Bader charges", "method": {"name": "r²SCAN, with Bader's analysis of the density", "program": "our DFT code", "known_error": "In our tests on over 100 crystals, our DFT code's and VASP's mean charges of an element differed by 0.01 e in the median, and by about 0.3 e at most, in perchlorates, where our DFT code's match a calculation with all the electrons."}, "notes": ["Sites are numbered by element in the order of the structure's list, and are given only where an element's atoms differ by 0.05 e or more.", "A Bader charge is not an oxidation state: in a salt it's usually smaller, and in an alloy it also counts how the atoms share the space.", "Our own script averages the atoms' charges, and gives any maximum of the density on a bond between two like atoms of a non-metal or metalloid to those atoms.", "Electrons between the atoms, as in an electride, count as an atom's unless the density has a maximum there."], "values": {"mean_charges_e": {"Sc": 1.49, "Pd": -2.37, "Cu": -1.21}, "charges_of_unlike_sites_e": {"Sc1": 1.46, "Sc2": 1.52}, "mean_basin_volumes_Å3": {"Sc": 12.5, "Pd": 33.0, "Cu": 20.5}}, "structure": {"cell": {"a": 4.603, "c": 22.331}, "sites": [["Sc", "6c", 0, 0, 0.1265], ["Sc", "6c", 0, 0, 0.3773], ["Pd", "6c", 0, 0, 0.2525], ["Cu", "3a", 0, 0, 0]], "relaxed_in": "r²SCAN", "starting_structure": "a calculated one from the Alexandria database"}, "ground_state": {"method": "r²SCAN", "program": "our DFT code", "energy_above_hull_meV_per_atom": 78, "magnetic_order": "none"}, "run_times": {"this_property": ["Our DFT code, r²SCAN single point with Bader charges (7 atoms, 864 k-points): 65 s on 4 vCPUs (Intel Xeon)."]}}